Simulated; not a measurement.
{"formula": "BaTiSi3O9", "space_group": "P-6c2", "property": "the elastic constants, and the bulk, shear and Young's moduli", "method": {"name": "small strains, starting from the crystal as relaxed in PBE", "program": "our DFT code", "run_in": "PBE", "as_run": ["Our DFT code strained the relaxed crystal, in PBE."], "in_general": "The cell is strained slightly along each independent direction, its atoms are relaxed, and the elastic constants are read from the stresses, in the ground state's own method and magnetic order. The moduli are Hill's means for a dense polycrystal at 0 K. They say how a perfect crystal gives at first, and nothing of when it yields or breaks. Our DFT code, VASP or ABINIT gives the forces and stresses, and our own scripts fit the constants to them. Outside our DFT code they also relax the atoms, and they correct VASP's stress for its cutoff."}, "notes": ["Our DFT code strained the relaxed crystal, in PBE."], "values": {"bulk_modulus_in_GPa": 108, "shear_modulus_in_GPa": 56, "Young's_modulus_in_GPa": 144}, "structure": {"cell": {"a": 6.71, "c": 9.883}, "sites": [["Ba", "2a", 0, 0, 0], ["Ti", "2c", "1/3", "2/3", 0], ["Si", "6k", 0.4482, 0.0445, 0.25], ["O", "6k", 0.4118, 0.272, 0.25], ["O", "12l", 0.0966, 0.4207, 0.1129]], "relaxed_in": "PBE", "starting_structure": "a measured one from the Crystallography Open Database"}, "notes_on_the_results": {"notes": ["Elastic constants in GPa (atoms relaxed under strains of about 1%, x along a and y in the plane of a and b): C₁₁ = 176, C₁₂ = 61.1, C₁₃ = 74.0, C₃₃ = 204, C₄₄ = 54.2.", "A polycrystal, by Hill's mean: bulk modulus 108 GPa, shear modulus 56.2 GPa, Young's modulus 144 GPa, Poisson's ratio 0.28."]}, "run_times": {"this_calculation": ["Our DFT code, PBE relaxation in a fixed cell for the elastic constants, 5 runs (28 atoms, 75 k-points): from 10 s (3 steps) to 36 s (6 steps) on 16 vCPUs, summing to 93 s."]}}